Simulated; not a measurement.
{"formula": "TlNdS2", "space_group": "R-3m", "property": "point defect", "of": {"defect": "Pb on Tl's site"}, "method": {"name": "HSE06 supercell at one k-point, with the atoms held where r²SCAN+rVV10 left them after a search in PBEsol, and corrected for its size", "program": "VASP 6.6.1, with our DFT code for the band gap and the permittivities, and pydefect 0.10.1 for the correction"}, "notes": ["Charges from +1 to −1 were calculated, in a supercell of 48 atoms whose images lie 11.4 Å apart. There, at one mean-value k-point, away from Γ, VASP relaxed eleven defect structures with PBEsol, and then, with r²SCAN+rVV10, the best at each charge that the defect held. A relaxation stops, often at its first step in the second functional, once it is predicted to gain under 4 meV more in the first or 8 meV in the second, and that gain is counted. One that runs out of steps may have up to 50 meV left. The size correction (after Kumagai and Oba) uses a static permittivity of 20 to 27 by axis.", "Spin–orbit coupling is left out, and could move a level in the 6p shell of Pb by half an eV or more, though hardly one in its 6s shell.", "Only the nearest neighbours are listed, so longer bonds may be left out.", "The remaining notes are on the crystal's structure and ground state.", "Nd is calculated as trivalent, with its 4f electrons held in the core, so their moment and levels are left out. Its PAW file is pslibrary's, regenerated with an added f projector that was set by agreement with VASP.", "The gap in r²SCAN+rVV10 is typically 20 to 30% too narrow, by our tests.", "The ground state's values with spin–orbit coupling are our DFT code's without it, plus the changes that VASP finds in r²SCAN, since our DFT code can't add it with our PAW files that hold 4f electrons in the core."], "structure": {"cell": {"a": 4.145, "c": 22.288}, "sites": [["Tl", "3a", 0, 0, 0], ["Nd", "3b", 0, 0, 0.5], ["S", "6c", 0, 0, 0.2358]], "relaxed_in": "r²SCAN+rVV10", "starting_structure": "a calculated one from the Materials Project"}, "values": {"host_band_gap_eV": 2.16, "stable_charges": [1, -1], "further_charges_may_be_stable": true, "transition_levels": [{"charges": "+1/-1", "above_valence_band_eV": 1.77, "below_conduction_band_eV": 0.39}]}, "ground_state": {"method": "r²SCAN+rVV10", "program": "our DFT code", "energy_above_hull_meV_per_atom": 0, "magnetic_order_without_4f_moments": "none"}, "notes_on_the_results": {"notes": ["VASP then ran HSE06 on four of the defect's structures and on the perfect cell, with the atoms held. Those are the states that were stable in r²SCAN or might become so, and the hybrid hasn't tested any other charge. The valence-band top is the perfect cell's highest level, moved by r²SCAN's step from its k-point to the true top, and the gap of 2.2 eV is HSE06's by our DFT code. These values leave out spin–orbit coupling, which hardly changes the ground state's gap. The 4f electrons of Nd are held in the core, so any band edge, level or trapping that they would bring is left out.", "As the Fermi level rises through the gap, the defect's charge goes from +1 to −1. (+1/−1) lies 1.77 eV above the valence-band top and 0.39 eV below the conduction-band bottom. It takes more than one electron at once, but there the charge 0 lies 0.03 eV higher, so near that a negative U isn't shown.", "Counting from the valence-band top, the study from r²SCAN+rVV10's energies, in the same gap, has (+1/0) at 1.73 eV; (0/−1) at 1.80 eV. That study's energy at a charge of 0 isn't plain r²SCAN's, whose self-interaction tends to spread a carrier. The trapped electron's energy is taken from its orbital, as calculated in the same structure without that carrier. Not all of that study's levels are settled.", "At a charge of +1, it has 6 S at 3.01 to 3.17 Å, where Tl had 6 S at 3.23 Å. At a charge of −1, it has 3 S at 2.87 to 3.04 Å and 2 Tl at 3.40 Å, where Tl had 6 S at 3.23 Å (of which 3 S are now 3.80 to 3.86 Å away), and lies 0.9 Å off the site.", "With self-interaction taken out, the study in r²SCAN traps an electron 0.43 eV from the conduction-band bottom, at a charge of 0. Methods can differ by half an eV or more on such a carrier, even on one structure."], "on_the_method": {"known_error": "Twenty donors' levels were 0.13 eV from measured ones on average, but the eight deeper than 0.1 eV were 0.3 off and the worst 1.2."}}, "run_times": {"this_property": ["Our DFT code, r²SCAN single point, 2 runs (4 atoms): 5 s (100 k-points) and 6 s (392 k-points) on 4 vCPUs (AMD EPYC).", "Our DFT code, r²SCAN single point with band energies, 3 runs (4 atoms): from 6 s (100 k-points, bands at 42 k-points) to 8 s (100 k-points, bands at 68 k-points) on 4 vCPUs (AMD EPYC), summing to 20 s.", "Our DFT code, HSE06 single point with band energies, 2 runs (4 atoms, 100 k-points): 2.1 min (bands at 1 k-point) and 2.5 min (bands at 3 k-points) on 16 vCPUs (AMD EPYC).", "Our DFT code, r²SCAN DFPT Γ-point phonons, permittivity and Born charges with their ground state (4 atoms, 196 k-points, 256-point k-mesh for the field's response in a reduced basis, 1,920-point k-mesh for the sum of the electric susceptibility): 4.1 min on 4 vCPUs (AMD EPYC).", "pydefect, finite-size charge corrections, 15 runs: 2 to 3 s each on 4 vCPUs, summing to 35 s.", "Its runs, timed or not, include those on the perfect crystal, and the semilocal search for the defect's structures."]}}